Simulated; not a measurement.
{"formula": "Gd2YMg3AuGa2", "space_group": "Amm2", "property": "Mössbauer parameters", "of": {"nucleus": "197Au"}, "method": {"name": "r²SCAN", "program": "dft", "known_error": "Those of linear gold(I) were 11 to 38% too small, and those of square-planar gold(III) up to 1.9 mm/s off, most of all where the measured one is near zero. These runs use the DFT code's usual PAW data, as the ground state did."}, "notes": ["The hyperfine field rests on the calculated magnetic order, leaves out its orbital and dipolar parts, which can be as large, and isn't given as a value. It has hardly been tested at this nucleus, and may be several times off.", "Spin–orbit coupling is left out, which can move the gradients at and beside Gd and Au. In our tests it moved some heavy elements' by next to nothing, and Bi's in Bi₂Se₃ by over half.", "The gradients are those of the magnetic state, whose order, uneven filling of the orbitals or slight distortion can give a site a gradient or an asymmetry that the structure's symmetry forbids.", "The line was fitted to shifts from −1.47 to +2.45 mm/s, so one outside that range may be further off.", "The remaining notes are on the crystal's structure and ground state.", "r²SCAN can choose the wrong magnetic order in a metal."], "structure": {"cell": {"a": 4.372, "b": 12.725, "c": 7.379}, "sites": [["Gd", "4d", 0, 0.2092, 0], ["Y", "2a", 0, 0, 0.3742], ["Mg", "2b", 0.5, 0, 0.0334], ["Mg", "4e", 0.5, 0.1213, 0.6691], ["Au", "2a", 0, 0, 0.7882], ["Ga", "4e", 0.5, 0.1657, 0.2913]], "relaxed_in": "r²SCAN", "starting_structure": "a calculated one from the Open Quantum Materials Database"}, "values": {"sites": {"Au": {"isomer_shift_mm_per_s": null, "quadrupole_splitting_mm_per_s": 0.49, "Vzz_1e21_V_per_m2": 4.61, "asymmetry": 0.16, "Vzz_axis": "along a", "contact_hyperfine_field_T": null}}}, "ground_state": {"method": "r²SCAN", "program": "dft", "energy_above_hull_meV_per_atom": 0, "magnetic_order": "antiferromagnetic"}, "notes_on_the_results": {"notes": ["The parameters are for atoms at rest. Velocities are for the γ ray of 77.3 keV. The splitting has the sign of eQVzz, for the ground level's tabulated quadrupole moment Q of +547 mb (Stone, IAEA, INDC(NDS)-0833, 2021).", "At Au the isomer shift comes out as +5.76 mm/s.", "At Au the calculation gives a contact hyperfine field of zero.", "By Löwdin's projections in the DFT code, Au's d orbitals hold 9.69 electrons, and dxy + dx²−y² − (dxz + dyz)/2 − dz² is −0.04, with z along the axis of Vzz. These counts move charge from anions to cations, so they compare only between sites with like neighbours, and to about 0.03 electron. A positive imbalance makes Vzz more positive, but uneven p orbitals, which aren't counted, often outweigh it.", "The isomer shift is against a source in Pt, from the density at the nucleus by a straight line that is fitted to the measured shifts of 12 sites. It misses those by nearly a fifth of their range, so the shift isn't given as a value."]}, "run_times": {"this_property": ["r²SCAN single point with electric field gradients (18 atoms, 576 k-points, spin-polarised): 7.6 min on 16 vCPUs (Intel Xeon).", "r²SCAN single point with electric field gradients on a coarser k-mesh as a check (18 atoms, 240 k-points, spin-polarised): 1.9 min on 16 vCPUs (Intel Xeon).", "r²SCAN single point (18 atoms, 240 k-points, spin-polarised): 3.0 min on 16 vCPUs (Intel Xeon).", "Together these used 3.3 vCPU-hours."]}}